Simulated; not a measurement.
{"formula": "Ni4Pt3Zn", "space_group": "C2", "property": "Bader charges", "method": {"name": "r²SCAN, with Bader's analysis of the density", "program": "our DFT code", "known_error": "In our tests on over 100 crystals, our DFT code's and VASP's mean charges of an element differed by 0.01 e in the median, and by about 0.3 e at most, in perchlorates, where our DFT code's match a calculation with all the electrons."}, "notes": ["Sites are numbered by element in the order of the structure's list, and are given only where an element's atoms differ by 0.05 e or more.", "A Bader charge is not an oxidation state: in a salt it's usually smaller, and in an alloy it also counts how the atoms share the space.", "Our own script averages the atoms' charges, and gives any maximum of the density on a bond between two like atoms of a non-metal or metalloid to those atoms.", "Electrons between the atoms, as in an electride, count as an atom's unless the density has a maximum there.", "The values leave out spin–orbit coupling.", "The remaining notes are on the crystal's structure and ground state.", "r²SCAN can give a metal moments that are too large, or that the real one lacks, and can choose the wrong order."], "structure": {"cell": {"a": 8.94, "b": 4.554, "c": 5.244, "beta": 105.71}, "sites": [["Ni", "4c", 0.0043, 0, 0.24], ["Ni", "4c", 0.2468, 0.8385, 0.1201], ["Pt", "2a", 0, 0.5065, 0], ["Pt", "4c", 0.2381, 0.8406, 0.6285], ["Zn", "2b", 0, 0.4837, 0.5]], "relaxed_in": "r²SCAN", "starting_structure": "a calculated one from the Alexandria database"}, "values": {"mean_charges_e": {"Ni": 0.26, "Pt": -0.55, "Zn": 0.61}, "charges_of_unlike_sites_e": {"Pt1": -0.59, "Pt2": -0.53}, "mean_basin_volumes_Å3": {"Ni": 10.5, "Pt": 16.9, "Zn": 10.1}}, "ground_state": {"method": "r²SCAN", "program": "our DFT code", "energy_above_hull_meV_per_atom": 90, "magnetic_order": "ferromagnetic"}, "run_times": {"this_property": ["Our DFT code, r²SCAN single point with Bader charges (8 atoms, 968 k-points, spin-polarised): 4.3 min on 16 vCPUs (Intel Xeon)."]}}